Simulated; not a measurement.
{"material": "amorphous SiO₂/largely crystalline HfO₂ with an oxide layer of 75% Ba and 25% Yb", "family": "dipole layers between amorphous silica and largely crystalline hafnia", "design": {"dopant": "Yb", "codopant": "Ba", "share": 75}, "added_cations_1e14_per_cm2": {"Ba": 5.44, "Yb": 1.81}, "method": "Learned potentials made this structure. NEP89 quenched the two films, and PET-MAD relaxed them, and then, with every mass set to 25 u, melted the middle of the stack at 5000 K, held it at 3200 K for 4.5 ps, cooled it to 1400 K in 9 ps and then to 100 K, and relaxed it. r²SCAN in VASP at 420 eV (PAW, Γ point, dipole correction) then relaxed it for up to 12 steps, towards 0.12 eV/Å. Atoms tagged 0 stayed where the potentials put them, and those tagged 2 moved as one body. A threshold shift is the vacuum step of a blank, which is the same stack with a layer of HfO₂, less this stack's. The learned potential is poor for open 4f shells, so it melted Lu in place of Yb, and only the DFT relaxation tells the two apart. There Yb is trivalent, with its 4f electrons held in the core, so their levels are left out of the gap. Our DFT code has no PAW file of Eu, Gd or Yb with 4f in the core, so VASP calculated these cells. The undoped ones are our DFT code's.", "check_against_measurements": "This method missed its check: for six elements, differences between mean shifts were 0.32 V off, where 0.25 was allowed and predicting no change gives 0.44. That supports a large change's direction, and not its size. The other quantities are unchecked. No measured shift was compared for Ba. No measured shift was compared for Yb.", "limits": "There is no silicon channel, gate metal or fixed charge, and the layer was put at the interface by hand. The potentials have no explicit long-range electrostatics. PET-MAD's energies favour large dipoles more than r²SCAN's do, so it probably exaggerates differences between layers. The slab's free faces can set its gap. The melt's height is fixed by an assumed volume for each oxide, which the added thickness mostly repeats.", "note": "This is one small glass. Its step scatters from glass to glass by 0.6 to 1.2 V, depending on the layer, so only the mean of many is a prediction. A state's shares are of its weight inside VASP's PAW spheres, and another division would give other shares.", "zero_of_the_shifts": "The blank only adds HfO₂ to HfO₂, which should shift nothing, yet its vacuum step lies 0.26 ± 0.05 V from that of the stack with no layer, for an unknown cause. So the zero of these shifts is unsure by about that much, and those from the blank were mostly more negative than the measured ones.", "threshold_shift_of_all_cells_V": {"mean": -1.179, "standard_error": 0.086, "cells": 127, "mean_from_the_stack_with_no_layer": -0.911}, "r2SCAN": {"vacuum_step_hafnia_less_silica_eV": -0.445, "slab_gap_eV": 4.223, "highest_filled_state_shares": {"O": 0.91, "Si": 0.0, "Hf": 0.07, "Yb": 0.0, "Ba": 0.02}, "lowest_empty_state_shares": {"O": 0.45, "Si": 0.11, "Hf": 0.13, "Yb": 0.05, "Ba": 0.26}, "threshold_shift_V": -1.196, "largest_force_left_eV_per_angstrom": 0.146, "dopants": {"Ba": {"effective_coordination_number": 4.75, "oxygen_bond_angstrom": 2.657, "share_of_its_oxygens_on_Si": 0.41, "share_of_its_oxygens_on_Hf": 0.59}, "Yb": {"effective_coordination_number": 5.19, "oxygen_bond_angstrom": 2.183, "share_of_its_oxygens_on_Si": 0.09, "share_of_its_oxygens_on_Hf": 0.82}}, "Si_O_Si_bridges": 45, "oxygens_on_one_Si": 6, "O_O_bonds": 0}, "HSE06_on_that_structure": {"slab_gap_eV": 5.16}, "structure_from_the_learned_potentials": {"cell_angstrom": [10.5, 10.5, 29.0], "elements": "O O Si O Si O Si O O O O Si O Si O O Si O O O O O O Si O O O O Si O O O Si Si Si O O Si O O Si O Si O O Si Si O O Si O Si Si O Si Si O O O O O O O O O O O Si O O Si Si O O Hf Hf O O O Hf Hf O O O O Hf Hf O Hf O Hf Hf O O O O O O O Hf Hf O O O O O O O O O Hf Hf O O O Hf Hf O O Hf O Hf O O O O Hf O Hf Hf O Hf Hf O O O O O Hf O Hf O O O O Yb Ba Yb Ba Ba O O Ba O O O O Ba Ba O O", "tags": "00001100111011010101000000110000100001011011001110101111010001100100101011122122111212212221211121221111211112211212122221222111222112221212122111111111111111111", "positions_angstrom": [[2.664, 7.051, 7.248], [5.564, 3.476, 7.719], [6.219, 0.589, 6.749], [2.446, 10.055, 8.659], [6.145, 4.2, 12.683], [3.462, 1.159, 11.63], [6.163, 3.412, 6.218], [1.375, 8.033, 5.215], [9.078, 8.338, 14.289], [6.891, 6.799, 9.888], [10.231, 7.244, 12.037], [8.824, 4.387, 7.037], [5.727, 5.244, 11.506], [8.633, 3.096, 11.325], [7.292, 1.156, 7.861], [1.191, 5.672, 10.505], [5.41, 6.345, 5.725], [4.244, 6.898, 9.703], [6.736, 7.254, 5.416], [1.157, 8.186, 9.937], [0.376, 8.959, 7.466], [8.032, 5.595, 7.716], [9.531, 3.603, 8.277], [0.558, 3.048, 8.299], [3.46, 4.846, 8.297], [6.916, 9.828, 6.014], [6.026, 4.862, 14.119], [7.708, 2.731, 10.042], [0.179, 8.973, 5.868], [4.008, 6.889, 5.031], [3.392, 2.081, 8.319], [5.607, 4.732, 5.401], [0.862, 4.146, 11.035], [7.649, 8.38, 6.207], [3.836, 6.4, 8.175], [9.908, 4.815, 5.896], [5.872, 1.86, 5.752], [10.142, 8.518, 13.069], [5.21, 6.528, 7.324], [9.479, 1.716, 11.665], [9.446, 0.248, 10.925], [7.77, 8.082, 7.817], [5.546, 6.702, 10.791], [9.465, 6.893, 9.5], [9.162, 8.438, 5.569], [3.307, 0.58, 7.697], [8.023, 6.818, 8.772], [9.543, 9.729, 12.147], [9.716, 4.248, 11.116], [0.934, 4.253, 5.79], [0.109, 10.496, 9.814], [4.21, 3.451, 8.583], [7.135, 1.3, 9.5], [5.254, 2.82, 12.49], [0.954, 9.443, 8.899], [4.648, 2.089, 11.134], [0.987, 2.714, 5.169], [4.397, 3.378, 10.176], [1.383, 4.032, 7.32], [1.86, 5.415, 5.157], [4.829, 0.07, 7.445], [1.134, 3.089, 9.792], [5.676, 1.15, 10.207], [2.594, 0.757, 6.242], [7.766, 3.491, 6.237], [8.045, 0.116, 10.143], [0.278, 0.039, 5.362], [2.464, 6.873, 5.628], [5.366, 7.826, 11.908], [0.528, 1.597, 7.55], [0.212, 6.953, 10.512], [1.073, 1.298, 6.021], [2.346, 1.486, 18.029], [0.935, 3.058, 16.024], [9.11, 5.074, 19.769], [2.506, 8.672, 23.548], [1.035, 8.675, 22.155], [2.421, 10.368, 19.972], [9.006, 8.683, 21.948], [2.508, 1.67, 23.548], [8.866, 8.858, 19.892], [7.781, 0.209, 19.686], [7.274, 8.29, 18.917], [1.36, 10.424, 23.969], [0.382, 10.217, 16.079], [2.507, 5.168, 23.546], [10.423, 3.422, 22.433], [10.359, 4.954, 18.203], [7.76, 5.174, 23.532], [3.805, 6.921, 23.918], [5.17, 6.923, 22.442], [3.678, 1.617, 19.747], [3.804, 10.421, 23.923], [7.464, 5.524, 18.686], [3.775, 9.621, 14.472], [4.721, 8.622, 18.18], [9.006, 1.673, 21.95], [7.784, 3.256, 19.8], [1.038, 5.171, 22.15], [5.168, 10.422, 22.445], [3.484, 5.05, 19.767], [1.56, 3.708, 12.376], [4.919, 10.36, 20.258], [2.452, 3.316, 19.798], [3.752, 8.676, 21.962], [6.118, 6.868, 16.375], [9.797, 6.971, 20.211], [4.94, 3.44, 20.315], [5.222, 1.741, 18.336], [6.282, 8.674, 22.149], [5.171, 3.422, 22.442], [1.176, 3.264, 17.947], [10.253, 3.422, 20.357], [6.284, 1.671, 22.156], [10.047, 7.14, 16.666], [10.425, 6.923, 22.431], [3.471, 8.606, 19.752], [9.057, 6.926, 23.9], [6.614, 10.42, 23.967], [7.759, 8.674, 23.534], [9.01, 5.175, 21.947], [5.957, 6.91, 18.357], [1.36, 3.423, 23.969], [9.055, 10.425, 23.911], [3.756, 1.669, 21.962], [10.299, 10.479, 20.329], [1.02, 10.471, 18.496], [2.344, 6.816, 19.612], [7.762, 1.672, 23.538], [10.422, 10.425, 22.435], [3.804, 3.418, 23.918], [9.345, 8.965, 16.296], [9.068, 1.725, 19.911], [6.284, 5.174, 22.148], [6.615, 3.426, 23.963], [1.362, 6.92, 23.964], [4.874, 6.896, 20.244], [9.055, 3.424, 23.903], [1.254, 6.666, 17.735], [3.756, 5.169, 21.962], [6.273, 3.52, 18.542], [1.038, 1.674, 22.153], [6.616, 6.924, 23.962], [9.86, 9.208, 18.251], [2.281, 6.906, 16.039], [2.153, 8.93, 15.498], [8.164, 5.45, 15.764], [6.196, 10.246, 18.379], [4.026, 5.152, 15.729], [6.041, 8.625, 14.415], [7.624, 10.009, 16.462], [1.977, 8.756, 17.941], [2.178, 1.867, 13.795], [7.252, 3.283, 16.854], [1.13, 8.89, 13.565], [4.902, 5.05, 18.24], [2.395, 4.932, 17.835], [3.21, 9.143, 11.71], [9.033, 1.854, 15.83], [7.704, 3.605, 12.555], [10.169, 1.697, 18.211]]}, "structure_after_r2SCAN": {"cell_angstrom": [10.5, 10.5, 29.0], "elements": "O O Si O Si O Si O O O O Si O Si O O Si O O O O O O Si O O O O Si O O O Si Si Si O O Si O O Si O Si O O Si Si O O Si O Si Si O Si Si O O O O O O O O O O O Si O O Si Si O O Hf Hf O O O Hf Hf O O O O Hf Hf O Hf O Hf Hf O O O O O O O Hf Hf O O O O O O O O O Hf Hf O O O Hf Hf O O Hf O Hf O O O O Hf O Hf Hf O Hf Hf O O O O O Hf O Hf O O O O Yb Ba Yb Ba Ba O O Ba O O O O Ba Ba O O", "tags": "00001100111011010101000000110000100001011011001110101111010001100100101011122122111212212221211121221111211112211212122221222111222112221212122111111111111111111", "positions_angstrom": [[2.664, 7.051, 7.248], [5.564, 3.476, 7.719], [6.219, 0.589, 6.749], [2.446, 10.055, 8.659], [6.188, 4.128, 12.587], [3.473, 1.097, 11.521], [6.163, 3.412, 6.218], [1.375, 8.033, 5.215], [9.014, 8.154, 14.051], [6.974, 6.82, 9.906], [10.094, 7.087, 11.83], [8.824, 4.387, 7.037], [5.8, 5.158, 11.381], [8.717, 3.056, 11.309], [7.292, 1.156, 7.861], [1.275, 5.607, 10.428], [5.41, 6.345, 5.725], [4.286, 6.889, 9.685], [6.736, 7.254, 5.416], [1.185, 8.141, 9.89], [0.376, 8.959, 7.466], [8.032, 5.595, 7.716], [9.531, 3.603, 8.277], [0.558, 3.048, 8.299], [3.46, 4.846, 8.297], [6.916, 9.828, 6.014], [6.04, 4.808, 13.995], [7.788, 2.7, 10.024], [0.179, 8.973, 5.868], [4.008, 6.889, 5.031], [3.392, 2.081, 8.319], [5.607, 4.732, 5.401], [0.989, 4.091, 11.04], [7.649, 8.38, 6.207], [3.836, 6.4, 8.175], [9.908, 4.815, 5.896], [5.872, 1.86, 5.752], [10.125, 8.326, 12.884], [5.21, 6.528, 7.324], [9.509, 1.652, 11.668], [9.47, 0.201, 10.9], [7.77, 8.082, 7.817], [5.599, 6.653, 10.758], [9.571, 6.816, 9.309], [9.162, 8.438, 5.569], [3.307, 0.58, 7.697], [8.061, 6.817, 8.751], [9.599, 9.645, 12.073], [9.837, 4.183, 11.176], [0.934, 4.253, 5.79], [0.123, 10.48, 9.78], [4.21, 3.451, 8.583], [7.174, 1.286, 9.491], [5.314, 2.732, 12.422], [0.967, 9.422, 8.89], [4.652, 2.047, 11.075], [0.987, 2.714, 5.169], [4.393, 3.367, 10.168], [1.383, 4.032, 7.32], [1.86, 5.415, 5.157], [4.829, 0.07, 7.445], [1.16, 3.035, 9.776], [5.704, 1.148, 10.15], [2.594, 0.757, 6.242], [7.766, 3.491, 6.237], [8.06, 0.082, 10.13], [0.278, 0.039, 5.362], [2.464, 6.873, 5.628], [5.385, 7.745, 11.893], [0.528, 1.597, 7.55], [0.262, 6.856, 10.379], [1.073, 1.298, 6.021], [2.48, 1.469, 17.624], [1.153, 3.091, 15.738], [9.214, 5.029, 19.286], [2.669, 8.629, 23.041], [1.199, 8.632, 21.647], [2.587, 10.348, 19.55], [9.17, 8.64, 21.44], [2.671, 1.627, 23.04], [8.995, 8.814, 19.411], [7.929, 0.148, 19.222], [7.446, 8.24, 18.39], [1.524, 10.38, 23.461], [0.443, 10.206, 15.582], [2.67, 5.125, 23.038], [10.587, 3.378, 21.925], [10.43, 4.935, 17.719], [7.924, 5.13, 23.025], [3.968, 6.878, 23.411], [5.333, 6.879, 21.935], [3.849, 1.586, 19.277], [3.967, 10.378, 23.416], [7.567, 5.482, 18.227], [3.697, 9.733, 14.157], [4.861, 8.605, 17.704], [9.17, 1.629, 21.443], [7.929, 3.223, 19.325], [1.202, 5.128, 21.642], [5.331, 10.379, 21.938], [3.659, 5.024, 19.305], [1.758, 3.68, 12.343], [5.081, 10.325, 19.778], [2.632, 3.268, 19.397], [3.916, 8.633, 21.455], [6.307, 6.902, 15.932], [9.956, 6.925, 19.684], [5.113, 3.418, 19.823], [5.371, 1.717, 17.86], [6.445, 8.63, 21.642], [5.334, 3.378, 21.934], [1.267, 3.244, 17.69], [10.424, 3.374, 19.814], [6.448, 1.627, 21.648], [10.237, 7.197, 16.284], [10.589, 6.879, 21.924], [3.623, 8.586, 19.287], [9.22, 6.882, 23.393], [6.777, 10.377, 23.46], [7.922, 8.63, 23.026], [9.173, 5.131, 21.44], [6.083, 6.881, 17.867], [1.523, 3.379, 23.462], [9.219, 10.382, 23.403], [3.92, 1.626, 21.454], [10.442, 10.456, 19.867], [1.17, 10.467, 18.122], [2.511, 6.813, 19.211], [7.925, 1.628, 23.031], [10.585, 10.382, 21.928], [3.968, 3.375, 23.41], [9.421, 8.983, 15.939], [9.172, 1.678, 19.425], [6.448, 5.13, 21.64], [6.778, 3.383, 23.456], [1.526, 6.876, 23.456], [5.033, 6.858, 19.756], [9.218, 3.381, 23.396], [1.345, 6.626, 17.415], [3.919, 5.125, 21.454], [6.422, 3.506, 18.055], [1.201, 1.63, 21.646], [6.779, 6.881, 23.454], [10.015, 9.236, 17.824], [2.426, 6.836, 15.761], [2.178, 8.833, 15.212], [8.326, 5.466, 15.365], [6.338, 10.222, 17.918], [3.893, 4.966, 15.314], [6.096, 8.756, 14.217], [7.73, 10.065, 16.058], [2.089, 8.75, 17.553], [2.444, 1.744, 13.852], [7.46, 3.217, 16.437], [1.15, 8.55, 13.328], [5.029, 5.017, 17.732], [2.472, 4.904, 17.539], [3.238, 9.086, 11.58], [9.248, 1.897, 15.324], [7.759, 3.564, 12.513], [10.304, 1.639, 17.762]]}, "run_times": ["melt and quench of 2 cells with the learned potential PET-MAD, 64 runs (161 atoms): 2,278 to 5,481 s each on 4 vCPUs (AMD EPYC, Intel Xeon).", "r²SCAN relaxation in VASP, 127 runs (161 atoms): 1,347 to 9,140 s each on 16 vCPUs (AMD EPYC, Intel Xeon).", "HSE06 single point in VASP, 4 runs (161 atoms): 1,898 to 2,344 s each on 16 vCPUs (AMD EPYC)."]}